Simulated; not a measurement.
{"step": "Ni(Me-amd)2* → Ni(CH3NC(CH3)NCH2)(Me-amd)* + H*", "abbreviations": {"Me-amd": "N,N'-dimethylacetamidinate, C4H9N2"}, "face": "δ-Ni₂Si(100)", "about": "Part of a network of reactions for the thermal atomic layer deposition of Ni2Si on itself. The slab was cut from the crystal at rev-vdW-DF2's lattice (a = 5.016, b = 3.715, c = 7.040 Å), and is 6.9 Å thick, with its lowest 44% of atoms held and Ni outermost. In rev-vdW-DF2 it had the lowest surface energy, by only 1 to 3%, of 57 endings of 9 low-index faces that aren't polar, each in its smallest cell, at chemical potentials midway between those of the film's equilibria with its two neighbouring solids. In rev-vdW-DF2's tests of this slab with Cl, CO and an adatom, a finer k-mesh than the energies' moved an energy of adsorption by up to 0.007 eV (0.5%), a wider cell (where the site was the same) by 0.009 eV (0.7%), and more held layers by 0.07 eV (5.0%), where the percentages are of those energies' mean size. The film is taken to be this form of the crystal, though it may grow in another, or be amorphous.", "method": "Plane-wave PAW DFT in our DFT code. rev-vdW-DF2 made the structures and vibrations, from starts that learned potentials proposed, and r²SCAN+rVV10, optB88-vdW and RPBE are single points on those structures. optB88-vdW is close kin to rev-vdW-DF2, so their agreement shows little, and RPBE has no dispersion, so it binds large fragments too weakly. A star marks what is adsorbed. Each fragment is alone in its cell on a clean face, where a film that grows is crowded and rough. Energies are electronic, with no zero-point energy unless they say so. The slab is Ni72Si36, with its lowest 48 atoms held, in a cell of 1.57 nm² by 25 Å, with a dipole correction. Its k-mesh is 2×2 shifted for structures and 2×2 shifted for energies, which are extrapolated from a Gaussian smearing of 0.2 eV. Each energy had a search for lower electronic states. rev-vdW-DF2's also tested for a magnet, and the other methods have spin only where it found one. Wavenumbers are with the slab held still, so by the reduced mass the stretch of a bond to one of its atoms is too low, by up to about half where that atom is much the lighter. Reactants and products are each at their lowest found, and apart, from runs that aren't among those timed here. For a metal complex that any cycle doses, a whole silane, H2, O2, O3 and N2O, that is only among the forms in which it lands from the gas. Free molecules and solids were relaxed in rev-vdW-DF2 too, in cells and meshes of their own, and each method has one cutoff for them and the slab. Atoms count as bonded within 1.22 times the sum of their covalent radii plus 0.1 Å, and hollows of different stacking aren't told apart.", "search": "The learned potential PET-MAD began 18 scans and 40 guesses with the bonds half made, and refined the lowest, which it also tried at 24 other places. Another learned potential climbed from 32 copies of the lowest tops. A second search began from a low pose of Ni(Me-amd)2* that DFT had relaxed. DFT tried 5 of the lowest paths, and a lower one may exist. Moves between sites and conformers are taken to be faster than the step. One calculator jumped between all these structures, which is the likely cause of any warning on its trajectory's energy.", "known_errors": ["Against 15 barriers of small molecules on Ru, Rh, Ir and NiAl, derived from measurements (three are those of functionals that match molecular beams, one of them RPBE), the mean absolute error was 0.41 eV (46% of the mean size) in rev-vdW-DF2, 0.50 (55%) in r²SCAN+rVV10, 0.35 (39%) in optB88-vdW and 0.16 (18%) in RPBE. On average rev-vdW-DF2 put the 7 from the gas 0.56 eV (77%) too low, the 5 splittings on the surface 0.29 eV (31%) too low and the 3 recombinations 0.28 eV (22%) too high. In rev-vdW-DF2, 29 differences between them of over 0.2 eV (0.87 on average) were 58% off, and 86% had the right sign. So rev-vdW-DF2 missed our pass mark (0.2 eV and 25%, with differences under 50% off and 85% right in sign). RPBE met it. Trends between faces are barely tested. No measured case had a halogen, a precursor or a large ligand, or was on Mo or a silicide.", "In all 26 whole reactions that were checked against tabulated enthalpies (of metal halides, carbonyls and RuO₄), all four methods put the way from the gaseous precursor to the film too far uphill, by a mean 1.6 to 1.9 eV a molecule (47% to 57% of the mean size). Their spread doesn't show this error, and how it's shared among the steps is unknown.", "A random 162 steps were searched again on PET-MAD alone, about three times as hard and from another seed. In rev-vdW-DF2 its top was over 0.1 eV lower (about 14% of a typical barrier) in 24, and that much higher in 11. Only 10 of the lower ones were converged saddles that lead to the products, and those were at most 0.5 eV lower.", "As a test of the program alone, VASP made r²SCAN+rVV10 single points on the same structures for 1099 steps of smaller fragments without spin. Its barriers differed from our DFT code's by a mean 0.004 eV (0.6% of their mean size), and by at most 0.03."], "outcome": "The top is a saddle that was converged on DFT's forces, with a negative curvature along its mode. DFT relaxations from its two sides gave the structures before and after it. Those could stop at 0.05 eV/Å, so either may be a shelf and no true minimum.", "top_above_the_reactants_eV": {"rev-vdW-DF2": 0.77, "r²SCAN+rVV10": 0.77, "optB88-vdW": 0.86, "RPBE": 0.98, "range": "0.21 eV, 25% of their mean size (0.09 eV without RPBE)"}, "top_above_the_free_molecule_eV": {"rev-vdW-DF2": -3.58, "r²SCAN+rVV10": -3.85, "optB88-vdW": -3.53, "RPBE": -0.93, "range": "2.92 eV, 98% of their mean size (0.32 eV without RPBE)", "signs": "agree"}, "reaction_energy_eV": {"rev-vdW-DF2": 0.15, "r²SCAN+rVV10": -0.01, "optB88-vdW": 0.25, "RPBE": 0.19, "range": "0.26 eV, 173% of their mean size (0.26 eV without RPBE)", "signs": "too near zero to tell"}, "rates": {"about": "By transition-state theory, at kT/h over the highest in free energy of the top and the two sides, with no tunnelling, diffusion or count of equivalent paths. Where two fragments meet, a constant is per site, and is to be multiplied by both coverages. The adsorbate's atoms vibrate harmonically on a rigid slab, with imaginary modes and those under 50 cm⁻¹ raised to that, which understates the entropy of what is loosely bound.", "°C": [200, 300, 400], "forward": {"rev-vdW-DF2_zero_point_change_to_the_top_eV": -0.14, "rev-vdW-DF2_prefactor_over_the_top_at_300_°C_per_s": "3.8e+12", "log10_rate_constant_per_s": {"rev-vdW-DF2": [5.9, 7.1, 8.0], "r²SCAN+rVV10": [5.9, 7.1, 8.0], "optB88-vdW": [4.9, 6.3, 7.3], "RPBE": [3.6, 5.2, 6.4], "range": [2.3, 1.9, 1.6], "range_without_RPBE": [1.0, 0.8, 0.7]}}, "backward": {"rev-vdW-DF2_zero_point_change_to_the_top_eV": 0.0, "rev-vdW-DF2_prefactor_over_the_top_at_300_°C_per_s": "6.8e+12", "log10_rate_constant_per_s": {"rev-vdW-DF2": [6.1, 7.3, 8.2], "r²SCAN+rVV10": [4.4, 5.9, 7.0], "optB88-vdW": [6.2, 7.4, 8.2], "RPBE": [4.3, 5.8, 6.9], "range": [1.9, 1.6, 1.3], "range_without_RPBE": [1.8, 1.5, 1.2]}}, "from_the_gas": {"about": "Of an ideal gas that is trapped at every collision, and then either leaves or takes this step, on 15 sites a nm².", "collisions_per_site_and_s_at_10_Pa": [5300.0, 4800.0, 4500.0], "log10_chance_per_collision": {"rev-vdW-DF2": [0.0, 0.0, 0.0], "r²SCAN+rVV10": [0.0, 0.0, 0.0], "optB88-vdW": [0.0, 0.0, 0.0], "RPBE": [0.0, -0.4, -1.3], "range": [0.0, 0.4, 1.3], "range_without_RPBE": [0.0, 0.0, 0.0]}}}, "in_rev-vdW-DF2": {"apart": {"Ni(Me-amd)2*": "Ni to 4 Ni and 1 Si; N to 1 Ni (×4)", "Ni(CH3NC(CH3)NCH2)(Me-amd)*": "Ni to 3 Ni and 2 Si; C to 1 Ni; N to 1 Si; N to 1 Ni (×2)", "H*": "H to 2 Ni"}, "along_the_path": {"before": {"eV_against_the_top_on_the_structures_mesh": -0.76, "parting_C28–H30_Å": 1.12, "bonded": "Ni to 4 Ni and 1 Si; N to 1 Ni (×4)"}, "top": {"eV_against_the_top_on_the_structures_mesh": 0.0, "parting_C28–H30_Å": 1.74, "bonded": "Ni to 4 Ni and 1 Si; N to 1 Ni (×4); C to 1 Ni; H to 1 Ni"}, "after": {"eV_against_the_top_on_the_structures_mesh": -0.51, "parting_C28–H30_Å": 2.59, "bonded": "Ni to 4 Ni and 1 Si; N to 1 Ni (×4); C to 1 Ni; H to 2 Ni"}}, "at_the_top": {"bonds_to_the_slab_Å": {"Ni1–Si(s)": [2.21], "Ni1–Ni(s)": [2.48, 2.48, 2.5, 2.65], "N6–Ni(s)": [1.97], "N12–Ni(s)": [1.98], "N21–Ni(s)": [2.07], "N27–Ni(s)": [1.97], "C28–Ni(s)": [2.12], "H30–Ni(s)": [1.48]}, "own_bonds_Å": {"C2–N6": 1.46, "N6–C7": 1.32, "C7–C8": 1.5, "Ni1–N12": 1.95, "C7–N12": 1.38, "N12–C13": 1.47, "Ni1–N21": 1.93, "C17–N21": 1.47, "N21–C22": 1.38, "C22–C23": 1.5, "C22–N27": 1.33, "N27–C28": 1.43}, "bader_charge_e": -0.7, "bader_charges_e": {"Ni1": 0.24, "C2": 0.32, "N6": -1.1, "C7": 0.96, "C8": 0.02, "N12": -1.07, "C13": 0.32, "C17": 0.31, "N21": -1.06, "C22": 0.94, "C23": 0.02, "N27": -1.11, "C28": 0.25}, "work_function_eV": {"clean": 4.96, "with_it": 3.58}, "d_band_centre_of_the_bonded_atoms_when_clean_eV": -1.46, "largest_move_of_a_slab_atom_Å": 0.59, "wavenumbers_cm-1": "701i 40 47 73 74 83 94 97 109 132 146 155 182 201 217 229 240 254 258 265 270 281 292 337 351 352 386 411 420 466 522 525 536 543 594 608 750 799 821 944 948 996 1001 1007 1015 1071 1075 1084 1090 1108 1120 1131 1137 1161 1190 1299 1302 1352 1352 1375 1392 1396 1400 1403 1415 1422 1430 1433 1439 1441 1446 1453 1463 1466 1500 1969 2888 2897 2905 2938 2945 2956 2962 2963 2971 2986 3007 3015 3016 3034 3054 3068 3069", "structure_Å": "Ni1 0.00 0.00 1.09; C2 4.09 0.10 2.30; H3 4.04 0.34 3.37; H4 4.86 -0.67 2.13; H5 4.41 1.01 1.76; N6 2.79 -0.32 1.77; C7 2.06 -1.16 2.47; C8 2.52 -1.75 3.77; H9 2.07 -1.23 4.63; H10 3.61 -1.70 3.88; H11 2.22 -2.80 3.84; N12 0.82 -1.53 1.98; C13 -0.05 -2.37 2.82; H14 -1.02 -2.46 2.31; H15 0.36 -3.38 2.95; H16 -0.22 -1.91 3.81; C17 0.23 2.48 2.48; H18 0.03 3.56 2.39; H19 0.24 2.19 3.54; H20 1.23 2.29 2.05; N21 -0.74 1.66 1.73; C22 -2.07 1.74 2.12; C23 -2.50 2.90 2.96; H24 -2.14 3.84 2.51; H25 -3.59 2.97 3.04; H26 -2.07 2.84 3.98; N27 -2.90 0.83 1.63; C28 -4.31 0.89 1.88; H29 -4.55 1.24 2.89; H30 -5.28 2.27 1.48; H31 -4.76 -0.10 1.73; Si(s) 0.17 -0.07 -1.11; Ni(s) -0.73 1.93 -0.32; Ni(s) 2.36 0.06 -0.12; Ni(s) 0.92 -2.06 0.07; Ni(s) -2.25 -0.17 0.06; Ni(s) -5.14 1.73 0.11"}}, "notes": ["Whatever has over nine atoms other than H is in a wider cell than the rest. Each energy is taken against its own cell's clean slab."], "run_times": ["a search for a fragment's poses with the learned potential PET-MAD (139 atoms): 3,876 s on 16 vCPUs (AMD EPYC).", "a search for a step's saddles with the learned potential PET-MAD, 2 runs (139 atoms): 1,146 to 1,991 s each on 16 vCPUs (Intel Xeon).", "rev-vdW-DF2 search for a saddle and its ends in our DFT code, with the learned potential PET-MAD choosing the steps, 3 runs (139 atoms): 734 to 5,629 s each on 16 vCPUs (AMD EPYC, Intel Xeon).", "rev-vdW-DF2 relaxation of a slab in our DFT code (108 atoms): 70 s on 16 vCPUs (AMD EPYC).", "rev-vdW-DF2 single point on a slab in our DFT code, with a search for lower electronic states, 3 runs (108 to 139 atoms): 65 to 1,388 s each on 16 vCPUs (AMD EPYC, Intel Xeon).", "r²SCAN+rVV10 single point on a slab in our DFT code, with a search for lower electronic states, 2 runs (108 to 139 atoms): 272 to 780 s each on 16 vCPUs (AMD EPYC, Intel Xeon).", "optB88-vdW single point on a slab in our DFT code, with a search for lower electronic states, 2 runs (108 to 139 atoms): 55 to 76 s each on 16 vCPUs (AMD EPYC).", "RPBE single point on a slab in our DFT code, with a search for lower electronic states, 2 runs (108 to 139 atoms): 49 to 70 s each on 16 vCPUs (AMD EPYC).", "searches for saddles and their ends with a learned potential, and not DFT (139 atoms): 27 s on one shared H100.", "rev-vdW-DF2 force constants of an adsorbate by finite differences in our DFT code, 6 runs (139 atoms): 891 to 1,333 s each on 16 vCPUs (AMD EPYC, Intel Xeon)."]}